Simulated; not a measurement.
{"material": "amorphous Ta₆₇Zr₃₃ oxide", "family": "amorphous high-κ oxides", "design": {"base": "Ta", "second": "Zr", "second_percent": 33, "third": null, "third_percent": 0, "fourth": null, "fourth_percent": 0, "nitrogen": 0}, "nominal_atomic_percent": {"O": 70.01, "Ta": 20.09, "Zr": 9.9}, "method": "One cell of this glass, which learned potentials quenched from the melt and DFT then relaxed. One cell's values scatter about the glass's. Springs kept the hot anions from pairing. So fast a quench leaves more disorder than a real glass has, and the composition may really crystallise or unmix. VASP then calculated the cells in r²SCAN+rVV10 at one k-point, without spin. A cell counts as relaxed if no force is over 0.15 eV/Å. A learned potential proposes how the ions follow a strain or a field, and directions in which it slides are pinned. That can leave one cell's modulus a fifth too high. The moduli are Voigt's averages, an upper bound. Neighbours are counted within 1.32 times the cation's usual distance to its three nearest anions, and their means are over the cations. The mean bond length averages each kind of bond's median. The formation energy is from the elements' crystals and molecules, whose runs had their own cutoff and k-meshes, with no correction. The electrons' responses are plain r²SCAN's. The spectrum is of independent electrons on a finer mesh, with the empty bands raised by HSE06's shift. Tauc's line is fitted where α is 30,000 to 200,000 per cm, and no gap is given where it ends well below the cells' lowest transitions. The index is at 633 nm, from ε∞ in a finite field, with that spectrum's dispersion.", "check_against_measurements": {"summary": "Against measurements on dense films and bulk glasses of oxides and oxynitrides, this method's mean error, and its root-mean-square error in a change, were: density 1% low and 5% (45 cases); Young's modulus 18% low and 21% (29 cases); index 1% high and 3% (34 cases); dielectric constant κ 3% low and 37% (76 cases); Tauc gap 13% low and 23% (31 cases, and 1 with no value). Over amorphous materials of all sorts, they were 1% high and 2% for 50 bond lengths, and 1% high and 13% for 53 coordination numbers. No formation energy or thermal conductivity was compared.", "properties": {"density": {"bar": "met", "least_change_taken_as_resolved": "12%"}, "Young's modulus": {"bar": "missed, with an error in a change of 21% (23% among films), against a bar of 11% and 64% for predicting no change", "least_change_taken_as_resolved": "26%"}, "refractive index": {"bar": "missed, with an error in a change of 4.1% among films, against a bar of 3.5% and 19% for predicting no change", "least_change_taken_as_resolved": "7%"}, "dielectric constant κ": {"bar": "missed, with an error in a change of 37% (45% among films), against a bar of 15% and 90% for predicting no change", "least_change_taken_as_resolved": "57%"}, "Tauc gap": {"bar": "missed, with an error in a change of 23%, against a bar of 9% and 39% for predicting no change", "least_change_taken_as_resolved": "26%"}, "mean bond length": {"bar": "missed, with an error in a change of 2.7% among films, against a bar of 2% and 22% for predicting no change", "least_change_taken_as_resolved": "4%"}, "mean coordination number": {"bar": "missed, with an error in a change of 13% (15% among films), against a bar of 10% and 69% for predicting no change", "least_change_taken_as_resolved": "17%"}}}, "known_limit": "In the comparison with measurements, five of nine films with much La or Zr had a calculated κ of 1.6 to 1.8 times the measured one, though two of LaLuO₃ had a third too little. So a rise in κ that comes from adding either may not be real.", "atoms_in_the_cell": {"O": 70, "Ta": 20, "Zr": 10}, "density_g_per_cm3": 7.178, "youngs_modulus_gpa": 121.604, "mean_coordination": 6.033, "mean_bond_length_angstrom": 2.038, "formation_energy_ev_per_atom": -3.231, "static_dielectric_constant": 21.357, "refractive_index": 2.155, "tauc_gap_ev": 4.853, "bulk_modulus_gpa": 95.715, "shear_modulus_gpa": 47.197, "electronic_dielectric_constant": 4.462, "hse06_gap_between_levels_at_gamma_ev": 4.804, "failures": [], "structure_from_the_learned_potential": {"cubic_cell_side_angstrom": 11.177, "positions_angstrom": {"O": [[3.644, 8.085, 6.644], [7.66, 9.96, 2.386], [0.404, 4.277, 10.336], [3.473, 4.258, 5.426], [10.866, 9.259, 6.596], [9.503, 4.752, 9.122], [3.82, 10.722, 2.102], [2.581, 9.211, 0.579], [5.865, 6.947, 0.835], [1.098, 7.134, 6.318], [2.413, 8.966, 4.268], [9.432, 9.851, 8.766], [7.156, 4.445, 5.175], [5.179, 8.73, 2.65], [1.216, 2.638, 8.752], [9.074, 0.657, 1.1], [1.779, 7.046, 1.812], [9.426, 4.028, 4.369], [3.931, 6.474, 2.857], [5.904, 9.502, 0.155], [1.303, 0.749, 0.876], [8.442, 6.241, 6.794], [0.831, 5.473, 4.168], [9.634, 7.626, 4.913], [11.035, 2.11, 3.053], [10.652, 5.202, 6.497], [1.65, 0.133, 6.012], [7.946, 2.985, 1.867], [10.486, 9.789, 0.212], [5.872, 1.777, 6.135], [6.291, 0.838, 0.749], [4.448, 4.641, 1.012], [7.286, 4.183, 7.78], [9.895, 7.345, 8.402], [2.185, 5.166, 7.915], [2.915, 1.75, 4.027], [2.352, 10.015, 7.98], [6.012, 7.348, 5.086], [8.067, 0.452, 6.998], [10.36, 9.514, 2.878], [6.63, 5.015, 2.442], [6.015, 5.847, 9.856], [3.691, 3.188, 9.649], [5.76, 1.234, 8.943], [1.164, 0.017, 3.291], [5.736, 10.103, 6.3], [0.959, 8.679, 9.594], [3.169, 0.252, 9.856], [4.198, 8.414, 9.612], [11.021, 0.762, 8.117], [10.392, 6.91, 10.992], [7.824, 1.695, 4.354], [8.46, 1.712, 9.496], [6.324, 7.686, 8.141], [2.543, 5.561, 10.865], [9.665, 3.019, 11.105], [8.137, 9.959, 5.023], [0.838, 3.088, 5.279], [3.732, 2.086, 1.144], [10.291, 4.911, 1.888], [7.921, 7.432, 2.833], [1.697, 4.033, 2.217], [7.903, 7.837, 10.107], [5.799, 0.06, 3.737], [9.35, 2.859, 7.193], [5.428, 2.904, 3.761], [10.294, 0.548, 5.413], [3.373, 1.907, 6.861], [6.374, 3.154, 10.834], [8.127, 5.314, 11.157]], "Ta": [[2.728, 9.483, 9.945], [7.239, 3.352, 3.615], [9.841, 10.831, 7.212], [10.007, 5.09, 0.028], [4.157, 2.566, 5.238], [5.968, 10.41, 1.904], [6.189, 4.93, 0.457], [6.856, 0.243, 5.246], [2.179, 4.283, 9.509], [8.768, 4.42, 6.246], [6.033, 7.907, 10.335], [8.836, 8.835, 3.632], [10.352, 7.18, 6.583], [10.317, 8.587, 10.01], [8.037, 1.928, 0.305], [5.457, 8.287, 6.578], [11.122, 4.035, 3.325], [2.681, 0.988, 2.149], [0.678, 1.208, 4.723], [2.738, 5.46, 1.604]], "Zr": [[10.829, 11.111, 1.705], [7.904, 6.026, 8.835], [1.565, 4.969, 5.944], [2.117, 0.893, 7.973], [7.133, 2.117, 7.932], [1.887, 9.081, 6.165], [4.717, 1.727, 10.536], [6.005, 6.874, 3.084], [10.294, 2.827, 9.089], [3.075, 8.467, 2.504]]}}, "structure_relaxed_by_dft": {"cubic_cell_side_angstrom": 10.935, "positions_angstrom": {"O": [[3.732, 7.682, 6.291], [6.961, 10.1, 3.303], [1.06, 4.41, 10.654], [3.51, 4.112, 5.192], [10.621, 8.926, 6.384], [9.824, 4.538, 8.945], [3.79, 0.588, 1.496], [2.342, 9.18, 0.778], [5.683, 6.734, 0.876], [1.099, 6.802, 6.375], [1.883, 8.42, 4.14], [9.071, 9.651, 8.409], [6.929, 4.262, 5.216], [4.542, 8.796, 2.711], [1.266, 2.457, 8.8], [8.724, 0.88, 1.61], [1.664, 6.503, 1.393], [9.159, 3.848, 4.214], [3.774, 6.217, 2.617], [5.76, 9.354, 0.496], [0.923, 0.911, 0.544], [8.247, 6.048, 6.685], [0.943, 5.384, 4.01], [9.338, 7.241, 4.69], [0.139, 2.012, 2.789], [10.425, 4.999, 6.242], [1.729, 10.775, 5.763], [7.522, 3.309, 1.554], [9.838, 9.812, 0.176], [5.712, 1.796, 6.084], [6.23, 0.901, 0.927], [4.686, 4.196, 1.193], [7.308, 4.032, 7.837], [9.632, 7.15, 8.274], [2.247, 4.808, 7.751], [2.754, 1.782, 3.732], [2.485, 9.651, 7.828], [6.302, 7.452, 4.9], [7.749, 0.599, 6.823], [9.931, 9.332, 2.904], [6.683, 5.215, 2.6], [6.015, 5.75, 9.74], [4.114, 2.895, 8.942], [5.589, 0.712, 9.011], [1.295, 10.889, 2.946], [5.548, 9.926, 6.188], [0.771, 8.708, 9.481], [2.98, 0.24, 9.71], [4.077, 8.21, 9.626], [10.868, 0.612, 7.764], [10.257, 6.846, 10.811], [7.587, 1.657, 4.134], [8.295, 1.442, 9.315], [6.292, 7.619, 8.11], [3.292, 5.366, 10.354], [9.638, 2.851, 10.854], [8.163, 9.69, 5.393], [0.805, 2.969, 5.08], [2.907, 2.672, 0.243], [10.111, 4.717, 1.846], [7.518, 7.726, 2.441], [1.816, 3.678, 2.226], [7.833, 7.842, 10.105], [5.041, 0.486, 3.958], [9.276, 2.649, 6.997], [5.327, 3.001, 3.513], [10.172, 0.509, 5.113], [3.085, 1.82, 6.494], [6.368, 2.978, 10.33], [8.183, 5.178, 10.763]], "Ta": [[2.553, 9.298, 9.846], [7.122, 3.437, 3.521], [9.477, 10.539, 6.819], [10.19, 4.98, 10.886], [4.134, 2.354, 4.95], [5.385, 10.491, 2.152], [6.343, 4.778, 0.565], [6.716, 0.244, 5.073], [2.572, 3.905, 9.317], [8.604, 4.2, 6.18], [5.91, 7.846, 10.258], [8.477, 8.627, 3.726], [10.087, 6.957, 6.436], [9.796, 8.478, 9.842], [7.938, 1.898, 0.275], [5.501, 8.118, 6.46], [10.92, 3.943, 3.335], [2.113, 1.69, 1.742], [0.921, 1.031, 4.534], [2.83, 5.039, 1.241]], "Zr": [[10.465, 10.908, 1.722], [7.827, 5.856, 8.759], [1.687, 4.765, 5.821], [2.07, 0.744, 7.783], [6.654, 1.991, 8.02], [1.887, 8.675, 6.079], [4.63, 1.569, 10.527], [5.717, 6.944, 2.985], [10.129, 2.487, 8.842], [2.573, 7.996, 2.4]]}}, "run_times": ["melt and quench on the learned potential PET-MAD-S 1.6 (with VASP's single points, to correct its pressure), 6 runs (97 to 100 atoms): 3,324 to 7,457 s each on 4 vCPUs (AMD EPYC, Intel Xeon).", "r²SCAN+rVV10 relaxation in VASP, 6 runs (97 to 100 atoms): 479 to 2,809 s each on 16 vCPUs (AMD EPYC, Intel Xeon).", "r²SCAN response to a field in VASP, 4 runs (100 atoms): 1,659 to 3,192 s each on 16 vCPUs (AMD EPYC).", "r²SCAN+rVV10 force constants in VASP, 4 runs (100 atoms): 676 to 943 s each on 16 vCPUs (AMD EPYC).", "r²SCAN+rVV10 elastic constants in VASP, 6 runs (97 to 100 atoms): 937 to 1,542 s each on 16 vCPUs (AMD EPYC, Intel Xeon).", "HSE06 levels in VASP, 4 runs (100 atoms): 219 to 404 s each on 16 vCPUs (AMD EPYC).", "r²SCAN optical spectrum in VASP, 4 runs (100 atoms): 920 to 1,114 s each on 16 vCPUs (AMD EPYC)."]}